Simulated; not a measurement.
{"formula": "YIn5I8", "space_group": "C2", "property": "relaxed structure and formation energy", "method": {"name": "r²SCAN+rVV10", "program": "our DFT code"}, "notes": ["A learned potential took the relaxation's first steps, and DFT finished it. No distortion of lower symmetry was looked for, except any that an order of spins or orbitals brings, so the crystal may be unstable against one.", "The values with spin–orbit coupling rest on a further run, with no atom moved. All the others leave it out. In our tests on six compounds, our DFT code and VASP differed by 0.01 eV per atom on average in the coupling's effect on the formation energy.", "The hull is built from a list of measured and predicted phases of these elements, in the same method. Most of those were relaxed by a learned potential and then loosely by DFT, which in a few left the potential's cell as it was.", "In our tests the cohesive energies of 22 transition metals missed by 0.4 eV per atom on average, and a compound carries its elements' errors in proportion.", "A label such as In1 counts that element's sites, in the structure's order.", "The formation energy is relative to hcp Y (ferromagnetic in r²SCAN+rVV10, unlike the real metal; the moments lower that metal by about 40 meV per Y atom), fcc In and solid I₂.", "Our list of phases has no other structure of this formula, so none was compared.", "The gap of a halide in r²SCAN+rVV10 is typically 25 to 35% too narrow, by our tests."], "caution": "Some of these results are doubtful; see the notes after them.", "values": {"formation_energy_eV_per_atom": -0.784, "energy_above_hull_meV_per_atom": 52, "cohesive_energy_eV_per_atom": 2.87, "band_gap_eV": 2.26, "gap_is_direct": false, "least_direct_gap_eV": 2.32, "density_g_per_cm3": 5.09, "volume_Å3_per_atom": 39.09, "magnetic_order": "none", "formation_energy_with_spin_orbit_eV_per_atom": -0.767, "band_gap_with_spin_orbit_eV": 2.18, "least_direct_gap_with_spin_orbit_eV": 2.23, "dimensions_of_bonding": 3, "is_polar": true, "nearest_neighbours_Å": {"Y–I": 3.04, "In–I": 3.19}, "neighbours": {"Y": "6 I (2 at 3.04, 2 at 3.07 and 2 at 3.08 Å)", "In1": "8 I at 3.33 to 3.95 Å", "In2": "6 I at 3.19 to 3.79 Å [2 more I at 3.94 to 4.04 Å]", "In3": "7 I at 3.30 to 3.84 Å [1 more I at 4.28 Å]", "I1 and I3": "1 Y at 3.04 to 3.08 Å and 5 In at 3.36 to 4.04 Å", "I2": "5 In at 3.19 to 3.64 Å", "I4": "1 Y at 3.07 Å and 3 In (1 at 3.32, 1 at 3.46 and 1 at 3.81 Å)"}, "lowest_mixture_of_other_formulas": [{"formula": "InI", "space_group": "Cmcm", "share_of_atoms": 0.714, "formation_energy_eV_per_atom": -0.522, "structure_is_from": "the Materials Project"}, {"formula": "YI3", "space_group": "R-3", "share_of_atoms": 0.286, "formation_energy_eV_per_atom": -1.624, "structure_is_from": "the Materials Project"}], "energy_above_that_mixture_meV_per_atom": 52}, "structure": {"cell": {"a": 14.116, "b": 10.767, "c": 10.205, "beta": 135.11}, "sites": [["Y", "2a", 0, 0, 0], ["In", "2b", 0, 0.6468, 0.5], ["In", "4c", 0.2355, 0.5543, 0.1309], ["In", "4c", 0.1507, 0.2917, 0.4079], ["I", "4c", 0.0597, -0.052, 0.3451], ["I", "4c", 0.0703, 0.5812, 0.2571], ["I", "4c", 0.1775, 0.2235, 0.098], ["I", "4c", 0.2695, 0.8717, 0.2091]], "relaxed_in": "r²SCAN+rVV10", "before_relaxation": {"source": "a calculated one from the Alexandria database", "space_group": "C2", "cell": {"a": 15.405, "b": 10.479, "c": 11.218, "beta": 132.32}, "sites": [["Y", "2a", 0, 0, 0], ["In", "2b", 0, 0.7233, 0.5], ["In", "4c", 0.2177, 0.5079, 0.0059], ["In", "4c", 0.2348, 0.2662, 0.4975], ["I", "4c", 0.0431, 0.0016, 0.3079], ["I", "4c", 0.0513, 0.5218, 0.3378], ["I", "4c", 0.1889, 0.2079, 0.1401], ["I", "4c", 0.1935, 0.8047, 0.1428]]}}, "notes_on_the_results": {"notes": ["The crystal's relaxation moved far from the starting structure.", "Through its 6 I, Y shares faces with 2 In, edges with 6 In, and corners with 6 In. Through its 8 I, In1 shares faces with 2 In, edges with 2 Y and 6 In, and corners with 2 Y and 8 In. Through its 6 I, In2 shares edges with 1 Y and 7 In, and corners with 2 Y and 7 In (In–I–In 112 to 165°). Through its 7 I, In3 shares faces with 1 Y and 1 In, edges with 1 Y and 8 In, and corners with 5 In.", "No moments survive from a start with parallel spins.", "The band gap is indirect, from a point near k = (1, 0.47, −0.49) to a point near k = (0.03, 0.44, −0.21). At their nearest, the two edges' k-points lie 0.26 Å⁻¹ apart. The least direct gap lies at a point near k = (1, 0.45, −0.48). Here k is in the reciprocal axes of the conventional cell."], "on_the_method": {"known_error": "On compounds with a large volume per atom in our tests, it missed measured formation enthalpies by 0.06 eV per atom and volumes by 1.7% on average. Its competing phases and elements may have used any of our builds. Put on one zero, their energies agreed within 0.13 meV per atom in nine of ten, but about one magnetic run in fifty ended in another state."}}, "run_times": {"relaxation_and_ground_state": ["The learned potential PET-MAD, first guess at the structure, which DFT may not use (14 atoms): 18 s on 4 vCPUs (AMD EPYC).", "Our DFT code, r²SCAN+rVV10 single point, 2 runs (14 atoms, 16 k-points): 15 s and 57 s (spin-polarised) on 4 vCPUs (Intel Xeon).", "Our DFT code, r²SCAN+rVV10 relaxation, 3 runs (14 atoms): from 17 s (72 k-points, 2 steps) to 33 s (16 k-points, 12 steps) on 16 vCPUs (Intel Xeon), summing to 73 s.", "Our DFT code, r²SCAN+rVV10 single point with band energies, 3 runs (14 atoms, 24 k-points): from 29 s (bands at 69 k-points) to 77 s (bands at 68 k-points) on 16 vCPUs (Intel Xeon), summing to 2.4 min.", "Our DFT code, r²SCAN+rVV10+SOC single point with band energies (14 atoms, 16 k-points, bands at 11 k-points): 30 s on 16 vCPUs (Intel Xeon).", "Together these used 71 vCPU-minutes."]}}